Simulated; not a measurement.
{"formula": "RbBr", "space_group": "Fm-3m", "property": "the band gap in LAK, TASK, mTASK or HLE17, semilocal stand-ins for a hybrid", "method": {"name": "a meta-GGA made for gaps, starting from the crystal as relaxed in r²SCAN+rVV10", "program": "VASP 6.6.1", "settings": {"functional": "mTASK"}, "run_in": "mTASK", "in_general": "Each meta-GGA is self-consistent on the ground state's structure and magnetic order, without spin–orbit coupling. In our tests against measured gaps, mean errors for s–p semiconductors and wide-gap insulators were: TASK +0.1 and −0.5 eV, mTASK +0.4 and +0.5, LAK −0.2 and −2.4, HLE17 −0.3 and −1.7, and r²SCAN −0.6 and −2.5. All were low for oxides with empty d shells, and TASK averaged −0.7 in oxides and fluorides. VASP gives the levels, and our own scripts find the band edges. Any check in GPAW calls Libxc through a wrapper of our own for LAK and HLE17, and makes some of its PAW files afresh."}, "values": {"band_gap_in_mTASK_in_eV": 8.94, "excess_of_the_least_direct_gap_over_the_band_gap_in_mTASK_in_eV": 0}, "structure": {"cell": {"a": 6.847}, "sites": [["Rb", "4a", 0, 0, 0], ["Br", "4b", 0.5, 0.5, 0.5]], "relaxed_in": "r²SCAN+rVV10", "starting_structure": "a measured one from the Crystallography Open Database"}, "notes_on_the_results": {"notes": ["Band gap in mTASK, by VASP, on the structure that r²SCAN+rVV10 gave: 8.94 eV, direct, at Γ.", "Band gap in r²SCAN+rVV10 itself, by our DFT code in the ground state: 4.86 eV, direct, at Γ."]}, "run_times": {"this_calculation": ["VASP, mTASK ground state and band-edge search (2 atoms, 5×5×5 k-mesh): 22 s on 16 vCPUs (Intel Xeon)."]}}